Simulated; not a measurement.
{"formula": "BaTa2O6", "space_group": "P-31m", "property": "vacancy", "of": {"defect": "Ba vacancy", "charge": 0}, "method": {"name": "r²SCAN supercell, relaxed in a fixed cell", "program": "our DFT code", "known_error": "In 25 pure metals the vacancy's energy was 0.3 eV from the measured one on average and up to 1.1 eV off, and five vacancies other than O's in compounds with a gap were 0.2 to 1.1 eV too low; no alloy or metallic compound was checked, and of magnetic compounds only two oxides, whose O vacancies were 0.3 and 0.9 eV too high."}, "notes": ["It is in a supercell of 72 atoms that repeats every 10.7 Å.", "In the compound the chemical potential of Ba is at most its element's, and wherever it is lower, the vacancy costs less by as much.", "Only the neutral defect was calculated, though in a crystal with a gap a charged one may cost less.", "The values leave out spin–orbit coupling.", "The remaining notes are on the crystal's structure and ground state.", "In a wide-gap oxide of Ti, V, Nb, Ta, Mo or W, the gap in r²SCAN is typically 0 to 15% below the measured edge of absorption, by our tests."], "caution": "Some of these results are doubtful; see the notes after them.", "structure": {"cell": {"a": 5.351, "c": 5.679}, "sites": [["Ba", "1a", 0, 0, 0], ["Ta", "2d", "1/3", "2/3", 0.5], ["O", "6k", 0.3953, 0, 0.303]], "relaxed_in": "r²SCAN", "starting_structure": "a calculated one from the Alexandria database"}, "values": {"formation_energy_with_its_atom_put_in_its_element_eV": 11.95, "the_same_with_no_atom_moved_eV": 12.67, "element_as": "bcc Ba (space group Im-3m)", "change_of_net_moment_muB": null, "is_lower_by_another_search": true}, "ground_state": {"method": "r²SCAN", "program": "our DFT code", "energy_above_hull_meV_per_atom": 17, "magnetic_order": "none"}, "notes_on_the_results": {"notes": ["Relaxing moves the nearest atoms: 6 O by 0.09 Å outwards.", "It has no moment. A state with 1.7 μB lies 0.04 eV lower in this cell. It was set aside, since it lies higher once each has its estimated correction for band filling. That estimate is rough for such a vacancy, so its moment is unsure. The crystal's gap in r²SCAN is 4.86 eV, and the vacancy leaves 2.0 holes in the valence band or near it. Electrons or holes crowd the band of so small a cell, and an estimate of that, 0.40 eV, has been taken off the energy. Even so, the vacancy's energy can lie 0.5 eV from a lone one's.", "Many real oxides, nitrides and halides trap a hole on one or two anions beside a cation's vacancy, and a functional without exact exchange tends to spread it. So such a vacancy's empty levels may lie much deeper in the gap, and nothing here shows that it is a shallow acceptor.", "A learned potential (PET-OMat) gave DFT its first guess, and found no other low minimum by pushing the atoms around this vacancy. A further starting structure for DFT had a new bond between two of the vacancy's anions. That gave no clearly lower form. Also relaxed: the same site from a starting structure with bonded anions, 0.53 eV higher (its largest move is O's 1.31 Å, its shortest new contact is O–O at 1.46 Å and its highest filled level lies about 0.9 eV above the valence band).", "Our separate study of its charges, by VASP in the same functional, gave the neutral vacancy 11.62 eV against its element. So a lower form may have been missed here, though that study's supercell and single k-point may account for a few tenths of an eV.", "The remaining notes are on the crystal's structure and ground state.", "The crystal lies 17 meV per atom above another structure of this formula, one built by analogy with a form of BaNb₂O₆, in space group Pbam."]}, "run_times": {"this_property": ["The learned potential PET-OMat, relaxations of a supercell with a vacancy (71 atoms, 1 defect position): 68 s on 16 vCPUs (AMD EPYC).", "Our DFT code, r²SCAN relaxation in a fixed cell, 4 runs (2×2×2 k-mesh): from 17 s (72 atoms, 5 steps) to 40 s (71 atoms, 12 steps) on 16 vCPUs (AMD EPYC), summing to 1.8 min.", "Our DFT code, r²SCAN single point, 6 runs (71 atoms): from 18 s (2×2×2 k-mesh, spin-polarised) to 40 s (3×3×3 k-mesh) on 16 vCPUs (AMD EPYC), summing to 2.6 min.", "Our DFT code, r²SCAN single point, 2 runs: 4 s (9 atoms, 6×6×6 k-mesh) and 33 s (71 atoms, 2×2×2 k-mesh) on 4 vCPUs (AMD EPYC).", "Together these used 92 vCPU-minutes.", "Its runs, timed or not, include those on the perfect crystal, but not any shared ones behind its element's energy."]}}